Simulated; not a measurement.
{"material": "amorphous Zn₀.₈Ta₀.₂O₁.₃ on monolayer WS₂", "family": "amorphous insulators on monolayer channels", "design": {"channel": "WS2", "host": "Zn", "guest": "Ta", "share": 0.2, "nitrogen": 0}, "what": "one periodic stack of amorphous Zn₀.₈Ta₀.₂O₁.₃ and monolayer WS₂, with two interfaces", "formula": "Ta12W12Zn48H8O82S24", "method": "A stack is periodic, with one perfect trigonal prismatic sheet of 12 formula units between the two faces of a film of the insulator. The film was melted and quenched alone by the learned potential PET-MAD, with every mass set to 25 u, and four hydrogens on each face, which extra anions balance (two H₂O in an oxide). Restraints kept it within 21 Å, the anions apart, and each hydrogen on an anion near its face. That potential, with D3's dispersion, laid the sheet on the film and set the stack's height. Then r²SCAN+rVV10 relaxed its atoms for up to about eight steps at Γ, and r²SCAN at one other k-point lined up the sheet and the film's middle by the potentials at their atoms. The insulator's edges are medians over 6 cells of the glass alone, which PET-MAD quenched and r²SCAN relaxed. They are from PBE0 with 1/ε∞ of exact exchange, in one snapshot of PET-MAD's zero-point and 300 K vibrations. The sheet is cut from the 2H crystal, as r²SCAN+rVV10 relaxes that. Its edges are the free sheet's in HSE06, each moved as spin–orbit coupling moves r²SCAN's. The code is our DFT code, but for the crystal, the spin–orbit shifts and the glass's ε∞, which are VASP's.", "check_against_measurements": {"summary": "This method failed its check, against 20 barriers for holes by photoemission on MoS₂ and WS₂ of one or more layers. A change of insulator was 1.31 eV off (root mean square), where 0.5 was allowed and predicting no change gives 1.28. The values were 1.0 eV off, and the worst, one each of TiO₂ and ZnO, 2.5 eV. Three changes of channel on silica were 0.95 eV off, against 0.57. Six conduction edges by internal photoemission were from 0.4 eV too low to 1.4 eV too high. These figures are from before hydrogen was tethered to the anions in the melt. The channel's gap, which the barrier for electrons subtracts, is unchecked, as are the density, the permittivity and the bonds.", "properties": {}}, "caveats": ["The barriers rest on the dipoles of the film's faces, which the potential and the assumed amount of hydrogen set, and the standard errors leave that out. The potential feels no long-range field, and nothing keeps a film unpolarised. So a stack's barriers are for the film's middle, between faces whose own can differ by 2 eV. An insulator that is grown on a sheet may meet it quite differently, and its screening of the sheet's gap isn't included.", "A stack has a gap if r²SCAN gives it over 0.3 eV at its one k-point. The others are averaged in, and the mean is unsound if they are the majority.", "By our own rule, a cell is partly crystallised if its cations' strongest Bragg peak is over half a perfect crystal's. Glassy ones have 0.15 to 0.4 of it, and some lie between.", "The hybrid's gaps of these glasses can miss those of real films by about 2 eV either way. Silica's is 9.9 eV against a measured 8.9 (Afanas'ev and Stesmans, 2000).", "The quick quench leaves defects in some films, such as molecules of water, or silicon with under four anions."], "this_stack": {"electron_barrier_ev": 0.599, "hole_barrier_ev": 1.577, "r2scan_gap_at_one_k_point_ev": 2.195}, "mean_of_all_stacks": {"electron_barrier_ev": 0.797, "hole_barrier_ev": 1.379, "percent_with_a_gap": 100.0}, "partly_crystallised": false, "strongest_bragg_peak_of_the_cations": 0.156, "closest_pair_across_without_hydrogen": {"atoms": "S–Zn", "angstrom": 2.61}, "hydrogens_on_no_anion": 0, "quench_ps": 15.6, "structure_from_learned_potential": {"lattice_angstrom": [[10.97, 0.0, 0.0], [-5.485, 9.5, 0.0], [0.0, 0.0, 26.9]], "sites_fractional": [["W", 0.1618, 0.6731, 0.053], ["S", 0.8284, 0.3398, 0.9946], ["S", 0.8264, 0.3405, 0.1103], ["W", 0.3295, 0.0063, 0.0538], ["S", 0.9957, 0.6739, 0.9949], ["S", 0.9945, 0.6724, 0.1111], ["W", 0.1622, 0.1736, 0.053], ["S", 0.8295, 0.8407, 0.9945], ["S", 0.828, 0.84, 0.1109], ["W", 0.3283, 0.5062, 0.0524], ["S", 0.9945, 0.1749, 0.9957], ["S", 0.9956, 0.1727, 0.1105], ["W", 0.4948, 0.8392, 0.0531], ["S", 0.1607, 0.5061, 0.9947], ["S", 0.1621, 0.5068, 0.1108], ["W", 0.4943, 0.3395, 0.0525], ["S", 0.1629, 0.0055, 0.9962], ["S", 0.1611, 0.0067, 0.1115], ["W", 0.6614, 0.674, 0.0525], ["S", 0.3274, 0.3387, 0.9943], ["S", 0.3286, 0.3405, 0.1109], ["W", 0.8291, 0.0065, 0.0527], ["S", 0.4948, 0.6735, 0.9944], ["S", 0.4943, 0.6724, 0.1106], ["W", 0.6609, 0.1737, 0.0525], ["S", 0.3286, 0.8401, 0.9953], ["S", 0.3286, 0.8391, 0.1114], ["W", 0.8279, 0.5068, 0.0524], ["S", 0.4936, 0.1722, 0.9948], ["S", 0.4955, 0.1745, 0.1112], ["W", 0.9944, 0.8391, 0.0533], ["S", 0.6609, 0.5067, 0.9944], ["S", 0.6618, 0.5076, 0.1099], ["W", 0.9945, 0.3403, 0.0532], ["S", 0.6615, 0.0062, 0.9947], ["S", 0.664, 0.0085, 0.1108], ["O", 0.4185, 0.502, 0.6068], ["Zn", 0.6621, 0.1881, 0.7509], ["Zn", 0.3925, 0.2898, 0.2606], ["O", 0.7145, 0.6579, 0.6675], ["O", 0.008, 0.9705, 0.6263], ["Zn", 0.8168, 0.8166, 0.6192], ["O", 0.5128, 0.0705, 0.7975], ["O", 0.7767, 0.4243, 0.3537], ["O", 0.5179, 0.6334, 0.3856], ["Ta", 0.7795, 0.6392, 0.5094], ["O", 0.687, 0.8884, 0.4082], ["Zn", 0.1395, 0.7129, 0.4643], ["O", 0.6615, 0.6828, 0.4748], ["O", 0.7529, 0.8989, 0.758], ["Ta", 0.3046, 0.4369, 0.5367], ["O", 0.3866, 0.962, 0.328], ["O", 0.1524, 0.4299, 0.7029], ["O", 0.8806, 0.0623, 0.2347], ["Zn", 0.4675, 0.2167, 0.8096], ["Zn", 0.5958, 0.5143, 0.6159], ["O", 0.3285, 0.2886, 0.6855], ["O", 0.8855, 0.2423, 0.4476], ["O", 0.5625, 0.8849, 0.4965], ["Zn", 0.9219, 0.591, 0.3835], ["O", 0.6371, 0.766, 0.2127], ["Zn", 0.9129, 0.0204, 0.8636], ["Zn", 0.9516, 0.2847, 0.573], ["Zn", 0.4168, 0.9149, 0.5257], ["Zn", 0.0255, 0.4885, 0.2166], ["Zn", 0.83, 0.8688, 0.2407], ["Zn", 0.6111, 0.8654, 0.8107], ["O", 0.1009, 0.7533, 0.6168], ["O", 0.1761, 0.0611, 0.533], ["Ta", 0.545, 0.2417, 0.4657], ["O", 0.9733, 0.3125, 0.1937], ["Zn", 0.801, 0.423, 0.6099], ["O", 0.5694, 0.3025, 0.7406], ["Zn", 0.8329, 0.7756, 0.7732], ["O", 0.879, 0.4864, 0.2592], ["O", 0.4864, 0.1214, 0.5214], ["O", 0.5777, 0.701, 0.8467], ["O", 0.7457, 0.879, 0.3102], ["O", 0.9391, 0.6916, 0.4705], ["O", 0.4545, 0.6861, 0.6782], ["O", 0.884, 0.5103, 0.6856], ["O", 0.3772, 0.4607, 0.2822], ["Zn", 0.6964, 0.4479, 0.2851], ["Ta", 0.2536, 0.4825, 0.324], ["O", 0.5938, 0.1494, 0.4192], ["O", 0.2693, 0.1484, 0.8186], ["Zn", 0.6547, 0.7852, 0.7001], ["Zn", 0.1097, 0.0149, 0.6832], ["O", 0.8625, 0.742, 0.3822], ["O", 0.1622, 0.6805, 0.2288], ["Zn", 0.8852, 0.4109, 0.4789], ["O", 0.6197, 0.7338, 0.572], ["Ta", 0.7027, 0.7402, 0.3568], ["O", 0.6809, 0.589, 0.775], ["Zn", 0.7381, 0.0403, 0.2875], ["Zn", 0.311, 0.6162, 0.7293], ["O", 0.4411, 0.7967, 0.7707], ["Zn", 0.2194, 0.3123, 0.7446], ["Zn", 0.9543, 0.3753, 0.6905], ["O", 0.3086, 0.9792, 0.219], ["O", 0.5897, 0.3363, 0.6407], ["O", 0.1913, 0.8697, 0.4158], ["Zn", 0.2991, 0.8802, 0.6366], ["O", 0.073, 0.1088, 0.9056], ["Zn", 0.2511, 0.3954, 0.6486], ["O", 0.4422, 0.8736, 0.5969], ["O", 0.7352, 0.0086, 0.8591], ["O", 0.3952, 0.2421, 0.438], ["Zn", 0.2132, 0.1622, 0.4661], ["O", 0.6204, 0.0479, 0.2346], ["O", 0.9767, 0.8291, 0.2388], ["Zn", 0.8936, 0.3665, 0.3149], ["Zn", 0.7171, 0.5114, 0.7143], ["Ta", 0.5159, 0.739, 0.445], ["O", 0.7349, 0.526, 0.5691], ["O", 0.5818, 0.3957, 0.8433], ["O", 0.283, 0.5978, 0.5758], ["Ta", 0.5029, 0.526, 0.821], ["O", 0.022, 0.2125, 0.8207], ["Zn", 0.7442, 0.0889, 0.4046], ["Zn", 0.7878, 0.1562, 0.1991], ["Zn", 0.4703, 0.0628, 0.263], ["O", 0.5252, 0.2492, 0.2939], ["O", 0.0325, 0.0479, 0.4373], ["Zn", 0.0149, 0.8739, 0.4249], ["O", 0.0772, 0.3877, 0.2923], ["Zn", 0.123, 0.6283, 0.5681], ["O", 0.3664, 0.4244, 0.8686], ["O", 0.0837, 0.7066, 0.336], ["O", 0.6906, 0.9103, 0.6416], ["Zn", 0.7124, 0.9194, 0.5426], ["Ta", 0.1363, 0.9777, 0.785], ["Zn", 0.6137, 0.2246, 0.3519], ["O", 0.2137, 0.8015, 0.5253], ["O", 0.7643, 0.171, 0.338], ["Zn", 0.0369, 0.7042, 0.6863], ["O", 0.3698, 0.4906, 0.7693], ["Ta", 0.2699, 0.8087, 0.364], ["O", 0.8827, 0.8054, 0.5483], ["O", 0.708, 0.4224, 0.4765], ["O", 0.5642, 0.4373, 0.2225], ["O", 0.3707, 0.7678, 0.4177], ["O", 0.2858, 0.0438, 0.7266], ["O", 0.3374, 0.075, 0.6276], ["Ta", 0.467, 0.7161, 0.6093], ["Zn", 0.9431, 0.1181, 0.4767], ["O", 0.1568, 0.3173, 0.4912], ["O", 0.2286, 0.8752, 0.8001], ["O", 0.3049, 0.6708, 0.3242], ["O", 0.8823, 0.0919, 0.5452], ["O", 0.9721, 0.9074, 0.8248], ["O", 0.8264, 0.1986, 0.7276], ["Zn", 0.207, 0.2529, 0.8638], ["O", 0.955, 0.4533, 0.5486], ["Zn", 0.9055, 0.0959, 0.7575], ["O", 0.0861, 0.1106, 0.7421], ["Zn", 0.0626, 0.2315, 0.2339], ["O", 0.4075, 0.3447, 0.5341], ["Zn", 0.0572, 0.1044, 0.5742], ["Zn", 0.3616, 0.1623, 0.5633], ["O", 0.3888, 0.5805, 0.4879], ["Zn", 0.091, 0.386, 0.4328], ["O", 0.5133, 0.0511, 0.6964], ["Ta", 0.4436, 0.2064, 0.6812], ["Ta", 0.3778, 0.9206, 0.7512], ["O", 0.2189, 0.3978, 0.3843], ["O", 0.0384, 0.5342, 0.4311], ["O", 0.0106, 0.8343, 0.7315], ["O", 0.1433, 0.3096, 0.5883], ["O", 0.6705, 0.608, 0.3059], ["O", 0.2486, 0.7742, 0.7039], ["Zn", 0.5506, 0.597, 0.2489], ["O", 0.2061, 0.1865, 0.2382], ["Zn", 0.0863, 0.8683, 0.5607], ["Zn", 0.1445, 0.9961, 0.2286], ["O", 0.8342, 0.2684, 0.63], ["Zn", 0.0052, 0.6919, 0.2697], ["Zn", 0.7137, 0.0855, 0.6598], ["H", 0.5913, 0.4344, 0.1886], ["H", 0.5994, 0.8288, 0.2163], ["H", 0.2764, 0.8798, 0.2143], ["H", 0.2259, 0.6836, 0.2544], ["H", 0.9855, 0.2713, 0.8322], ["H", 0.6898, 0.9951, 0.891], ["H", 0.1036, 0.0511, 0.9225], ["H", 0.6721, 0.4373, 0.8268]]}, "structure_after_r2scan": {"lattice_angstrom": [[10.97, 0.0, 0.0], [-5.485, 9.5, 0.0], [0.0, 0.0, 26.9]], "sites_fractional": [["W", 0.2207, 0.7256, 0.0526], ["S", 0.8871, 0.3926, 0.9937], ["S", 0.8875, 0.3947, 0.1101], ["W", 0.3877, 0.0581, 0.0531], ["S", 0.0547, 0.7262, 0.9939], ["S", 0.0535, 0.7253, 0.1109], ["W", 0.2211, 0.2255, 0.0517], ["S", 0.8863, 0.8912, 0.9942], ["S", 0.8872, 0.8925, 0.1109], ["W", 0.3869, 0.5585, 0.0521], ["S", 0.0545, 0.2279, 0.994], ["S", 0.0567, 0.226, 0.1099], ["W", 0.5534, 0.8914, 0.0526], ["S", 0.2204, 0.5591, 0.994], ["S", 0.2201, 0.5581, 0.1109], ["W", 0.5536, 0.3919, 0.0524], ["S", 0.2222, 0.058, 0.9943], ["S", 0.2199, 0.0589, 0.1108], ["W", 0.7196, 0.7257, 0.0525], ["S", 0.388, 0.3925, 0.9938], ["S", 0.3865, 0.3917, 0.1106], ["W", 0.8893, 0.0597, 0.0521], ["S", 0.5534, 0.7256, 0.9939], ["S", 0.5524, 0.7243, 0.1105], ["W", 0.7209, 0.2269, 0.0524], ["S", 0.3876, 0.8921, 0.9943], ["S", 0.3873, 0.8912, 0.1113], ["W", 0.8871, 0.5597, 0.0519], ["S", 0.5533, 0.2249, 0.9943], ["S", 0.5542, 0.2258, 0.1113], ["W", 0.0536, 0.8919, 0.0525], ["S", 0.7195, 0.5591, 0.9939], ["S", 0.7208, 0.5593, 0.1106], ["W", 0.0537, 0.3925, 0.0525], ["S", 0.7208, 0.0592, 0.9943], ["S", 0.7229, 0.0605, 0.1104], ["O", 0.3819, 0.4836, 0.613], ["Zn", 0.6421, 0.1597, 0.7507], ["Zn", 0.3919, 0.2831, 0.2606], ["O", 0.7105, 0.6494, 0.6636], ["O", 0.9823, 0.9842, 0.6359], ["Zn", 0.8619, 0.7896, 0.6243], ["O", 0.4872, 0.0387, 0.7943], ["O", 0.7711, 0.4122, 0.3536], ["O", 0.4951, 0.6245, 0.3858], ["Ta", 0.7585, 0.6311, 0.5111], ["O", 0.6676, 0.8767, 0.41], ["Zn", 0.1487, 0.7058, 0.4619], ["O", 0.6425, 0.6678, 0.4715], ["O", 0.7267, 0.8712, 0.7505], ["Ta", 0.2807, 0.428, 0.5401], ["O", 0.3792, 0.9551, 0.3281], ["O", 0.1322, 0.4118, 0.7084], ["O", 0.8835, 0.0527, 0.2416], ["Zn", 0.4424, 0.1853, 0.8094], ["Zn", 0.569, 0.5104, 0.6124], ["O", 0.2948, 0.2569, 0.6861], ["O", 0.8674, 0.2336, 0.45], ["O", 0.5535, 0.8704, 0.4998], ["Zn", 0.9129, 0.5809, 0.3826], ["O", 0.6346, 0.7601, 0.2192], ["Zn", 0.9109, 0.0288, 0.8549], ["Zn", 0.9231, 0.2654, 0.576], ["Zn", 0.4142, 0.9124, 0.5263], ["Zn", 0.0216, 0.4696, 0.2193], ["Zn", 0.8295, 0.8571, 0.2465], ["Zn", 0.5856, 0.8354, 0.8042], ["O", 0.0554, 0.7503, 0.6102], ["O", 0.1544, 0.0523, 0.5317], ["Ta", 0.5311, 0.2393, 0.466], ["O", 0.9647, 0.2939, 0.1945], ["Zn", 0.7857, 0.4158, 0.6106], ["O", 0.5465, 0.276, 0.7423], ["Zn", 0.8087, 0.7518, 0.7705], ["O", 0.8751, 0.4743, 0.2596], ["O", 0.4737, 0.1183, 0.5215], ["O", 0.5682, 0.6794, 0.8421], ["O", 0.7512, 0.8664, 0.3164], ["O", 0.9397, 0.7041, 0.4843], ["O", 0.4445, 0.6815, 0.6789], ["O", 0.8728, 0.4981, 0.6819], ["O", 0.3705, 0.4472, 0.2866], ["Zn", 0.694, 0.4411, 0.2861], ["Ta", 0.2509, 0.4749, 0.3285], ["O", 0.5777, 0.1444, 0.4199], ["O", 0.2456, 0.1138, 0.821], ["Zn", 0.6537, 0.783, 0.6873], ["Zn", 0.1269, 0.0539, 0.68], ["O", 0.8468, 0.72, 0.3907], ["O", 0.1587, 0.6647, 0.2271], ["Zn", 0.8673, 0.4013, 0.4816], ["O", 0.5677, 0.6875, 0.5687], ["Ta", 0.6906, 0.7261, 0.3637], ["O", 0.6658, 0.5607, 0.7716], ["Zn", 0.7355, 0.023, 0.293], ["Zn", 0.3106, 0.5863, 0.731], ["O", 0.4057, 0.7658, 0.7694], ["Zn", 0.1724, 0.2928, 0.7581], ["Zn", 0.9289, 0.3552, 0.6927], ["O", 0.306, 0.9688, 0.2183], ["O", 0.5764, 0.3448, 0.6467], ["O", 0.1773, 0.8624, 0.4154], ["Zn", 0.2596, 0.871, 0.6282], ["O", 0.0519, 0.0787, 0.9059], ["Zn", 0.2186, 0.3675, 0.6528], ["O", 0.4148, 0.8643, 0.5978], ["O", 0.7269, 0.9987, 0.8435], ["O", 0.3798, 0.2389, 0.4396], ["Zn", 0.195, 0.1651, 0.4643], ["O", 0.6147, 0.0203, 0.2379], ["O", 0.9759, 0.8192, 0.2369], ["Zn", 0.8886, 0.3538, 0.3158], ["Zn", 0.7001, 0.4922, 0.7091], ["Ta", 0.4957, 0.7269, 0.4483], ["O", 0.7176, 0.5197, 0.5701], ["O", 0.5747, 0.3668, 0.8407], ["O", 0.2549, 0.5862, 0.5762], ["Ta", 0.4974, 0.5005, 0.8199], ["O", 0.0517, 0.2332, 0.8246], ["Zn", 0.7271, 0.0779, 0.4073], ["Zn", 0.7839, 0.1337, 0.2034], ["Zn", 0.4689, 0.0498, 0.2624], ["O", 0.5231, 0.2379, 0.2919], ["O", 0.0139, 0.0406, 0.4373], ["Zn", 0.0053, 0.8691, 0.426], ["O", 0.0774, 0.3825, 0.2937], ["Zn", 0.0974, 0.6199, 0.567], ["O", 0.3688, 0.4, 0.8701], ["O", 0.0735, 0.7014, 0.3352], ["O", 0.653, 0.8934, 0.6292], ["Zn", 0.7052, 0.8901, 0.5537], ["Ta", 0.1082, 0.9525, 0.7819], ["Zn", 0.6053, 0.2141, 0.3515], ["O", 0.2086, 0.7931, 0.5242], ["O", 0.7559, 0.1595, 0.34], ["Zn", 0.0206, 0.6935, 0.6845], ["O", 0.3574, 0.4592, 0.7706], ["Ta", 0.2582, 0.8025, 0.3635], ["O", 0.8446, 0.8043, 0.5511], ["O", 0.6957, 0.4228, 0.4768], ["O", 0.5671, 0.441, 0.2254], ["O", 0.3477, 0.7573, 0.4212], ["O", 0.2674, 0.0292, 0.7266], ["O", 0.3292, 0.0733, 0.6258], ["Ta", 0.44, 0.7033, 0.6096], ["Zn", 0.9196, 0.1024, 0.4788], ["O", 0.138, 0.307, 0.4936], ["O", 0.1989, 0.8442, 0.7945], ["O", 0.2934, 0.6615, 0.3269], ["O", 0.8606, 0.0799, 0.5461], ["O", 0.9456, 0.888, 0.8228], ["O", 0.8253, 0.2049, 0.7397], ["Zn", 0.2074, 0.2284, 0.8704], ["O", 0.9305, 0.4386, 0.5523], ["Zn", 0.8715, 0.0645, 0.7468], ["O", 0.0583, 0.0902, 0.7451], ["Zn", 0.0631, 0.2232, 0.2365], ["O", 0.3924, 0.3435, 0.5377], ["Zn", 0.0314, 0.0862, 0.5748], ["Zn", 0.3409, 0.1559, 0.5615], ["O", 0.3631, 0.5681, 0.4886], ["Zn", 0.069, 0.3736, 0.4342], ["O", 0.4964, 0.0394, 0.6937], ["Ta", 0.43, 0.1964, 0.6825], ["Ta", 0.3479, 0.8933, 0.7473], ["O", 0.1999, 0.3827, 0.3877], ["O", 0.0195, 0.5264, 0.4339], ["O", 0.9862, 0.812, 0.7308], ["O", 0.117, 0.2948, 0.5901], ["O", 0.6596, 0.5931, 0.3131], ["O", 0.2287, 0.7711, 0.6944], ["Zn", 0.5447, 0.5927, 0.2559], ["O", 0.2091, 0.181, 0.2349], ["Zn", 0.0654, 0.8512, 0.5404], ["Zn", 0.143, 0.9887, 0.2285], ["O", 0.7976, 0.2449, 0.6323], ["Zn", 0.0036, 0.6802, 0.267], ["Zn", 0.6454, 0.0567, 0.6454], ["H", 0.5994, 0.4443, 0.1919], ["H", 0.6012, 0.827, 0.2229], ["H", 0.2737, 0.8693, 0.2135], ["H", 0.2251, 0.672, 0.2524], ["H", 0.0196, 0.2976, 0.8338], ["H", 0.6893, 0.029, 0.87], ["H", 0.0668, 0.9999, 0.9103], ["H", 0.6597, 0.4015, 0.8211]]}, "definitions": "The barrier for holes is the channel's valence edge less the insulator's, and that for electrons is the insulator's conduction edge less the channel's. By our own rule, the glass's valence edge passes over one filled level for every 20 anions, which in oxides usually puts it 0.2 to 0.7 eV under the highest, and with nitrogen can put it further. Its conduction edge passes over up to as many empty levels that are spread over fewer than ten atoms.", "run_times": ["r²SCAN and HSE06 on the channel in our DFT code, 2 runs (3 to 12 atoms): 22 to 28 s each on 16 vCPUs (AMD EPYC, Intel Xeon).", "melt, quench and vibrations of the glass with PET-MAD, 6 runs (115 atoms): 2,824 to 3,117 s each on 4 vCPUs (AMD EPYC).", "r²SCAN relaxation of the glass in our DFT code, 6 runs (115 atoms): 147 to 1,244 s each on 16 vCPUs (AMD EPYC, Intel Xeon).", "levels of the glass in our DFT code, once with HSE06 and twice with dielectric-dependent PBE0, 6 runs (115 atoms): 307 to 850 s each on 16 vCPUs (AMD EPYC, Intel Xeon).", "melt and quench of the film with PET-MAD, 16 runs (150 atoms): 2,291 to 3,642 s each on 4 vCPUs (AMD EPYC).", "relaxation of the sheet on the film with PET-MAD and D3, 16 runs (186 atoms): 314 to 884 s each on 4 vCPUs (AMD EPYC, Intel Xeon).", "r²SCAN+rVV10 relaxation of the stack in our DFT code, 16 runs (186 atoms): 72 to 226 s each on 16 vCPUs (AMD EPYC, Intel Xeon)."]}